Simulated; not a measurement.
{"formula": "SiS2", "space_group": "C2", "property": "relaxed structure and formation energy", "method": {"name": "r²SCAN+rVV10", "program": "dft"}, "notes": ["The hull is built from a list of measured and predicted phases of these elements, in the same method. Most of those were relaxed by a learned potential and then loosely by DFT, which in a few left the potential's cell as it was.", "A label such as Si1 counts that element's sites, in the structure's order.", "The formation energy is relative to diamond Si and orthorhombic S₈.", "The gap in r²SCAN+rVV10 is typically 20 to 30% too narrow, by our tests."], "caution": "Some of these results are doubtful; see the notes after them.", "values": {"formation_energy_eV_per_atom": -0.678, "energy_above_hull_meV_per_atom": 75, "cohesive_energy_eV_per_atom": 4.33, "band_gap_eV": 3.04, "gap_is_direct": false, "least_direct_gap_eV": 3.23, "density_g_per_cm3": 2.01, "volume_Å3_per_atom": 25.35, "magnetic_order": "none", "dimensions_of_bonding": 3, "is_polar": true, "nearest_neighbours_Å": {"Si–S": 2.12}, "neighbours": {"Si1 and Si2": "4 S at 2.12 to 2.16 Å [SiS₄ tetrahedron, angles 103 to 116°]", "S1, S2, S3, S4 and S5": "2 Si at 2.12 to 2.16 Å (98 to 111° apart)"}, "shortest_distances_of_other_pairs_Å": {"Si–Si": 3.19}, "lowest_mixture_of_other_formulas": [{"formula": "SiS", "space_group": "Pmna", "share_of_atoms": 0.667, "formation_energy_eV_per_atom": -0.44, "structure_is_from": "the Materials Project"}, {"formula": "S", "share_of_atoms": 0.333}], "energy_above_that_mixture_meV_per_atom": -384}, "measured": ["Measured on SiS2 (Ibam): cohesive energy 4.21 eV per atom (heats of formation).", "Measured on SiS2 (orthorhombic, Ibam): density 2.02 g/cm³.", "Measured on SiS2 (Ibam): density 2020 kg/m³, or 2.02 g/cm³ (298 K).", "Measured on SiS2 (Ibam): formation enthalpy -250 kJ/mol (298 K, thermochemical tables).", "Measured on SiS2 (Ibam): formation enthalpy -250.6 kJ/mol (298 K).", "Measured on SiS2 (I-42d): volume 21.34 Å³/atom (diffraction)."], "structure": {"cell": {"a": 10.353, "b": 7.689, "c": 8.401, "beta": 114.53}, "sites": [["Si", "4c", 0.071, 0, 0.2212], ["Si", "4c", 0.1661, 0.1691, 0.6226], ["S", "2a", 0, 0.1732, 0], ["S", "2b", 0, 0.3509, 0.5], ["S", "4c", 0.1559, 0.7672, 0.1556], ["S", "4c", 0.109, 0.9381, 0.7242], ["S", "4c", 0.2534, 0.6101, 0.5662]], "relaxed_in": "r²SCAN+rVV10", "before_relaxation": {"source": "a calculated one from the Open Quantum Materials Database", "space_group": "C2", "cell": {"a": 9.098, "b": 9.169, "c": 8.69, "beta": 114.27}, "sites": [["Si", "4c", 0.0559, 0, 0.2288], ["Si", "4c", 0.1912, 0.1804, 0.601], ["S", "2a", 0, 0.1236, 0], ["S", "2b", 0, 0.3336, 0.5], ["S", "4c", 0.1028, 0.7734, 0.1971], ["S", "4c", 0.152, 0.9829, 0.7121], ["S", "4c", 0.238, 0.6157, 0.5968]]}}, "notes_on_the_results": {"notes": ["DFT reaches this structure both by itself and after a learned potential has taken the relaxation's first steps. No distortion of lower symmetry was looked for, except any that an order of spins or orbitals brings, so the crystal may be unstable against one.", "The crystal's relaxation moved far from the starting structure.", "Through its 4 S, each Si shares corners with 4 Si (Si–S–Si 98 to 111°).", "The crystal lies 75 meV per atom above another structure of this formula, one from the Materials Project in space group P2_1/c, whose strongest bonds, judged by their lengths, form layers. That structure has a formation energy of −0.753 eV per atom and 22.9 Å³ per atom, and is listed with 12 atoms in its primitive cell. On its own mesh of k-points, that structure's gap is 3.4 eV in r²SCAN+rVV10.", "Another structure of this formula, a measured one (COD 1010272) in space group Ibam, whose strongest bonds, judged by their lengths, form chains, lies 69 meV per atom below the crystal.", "No moments survive from a start with parallel spins.", "The band gap is indirect, from Γ to a point near k = (0, 0.71, 0). The least direct gap lies at a point near k = (1, 0.14, 0). Here k is in the reciprocal axes of the conventional cell."], "on_the_method": {"known_error": "On compounds with a large volume per atom in our tests, it missed measured formation enthalpies by 0.06 eV per atom and volumes by 1.7% on average. Its competing phases and elements may have used any of our builds. Put on one zero, their energies agreed within 0.13 meV per atom in nine of ten, but about one magnetic run in fifty ended in another state."}}, "run_times": {"relaxation_and_ground_state": ["The learned potential PET-MAD, first guess at the structure, which DFT may not use (12 atoms): 14 s on 4 vCPUs (AMD EPYC).", "r²SCAN+rVV10 single point, 2 runs (12 atoms, 32 k-points, spin-polarised): 14 to 15 s each on 4 vCPUs (AMD EPYC).", "r²SCAN+rVV10 single point (12 atoms, 144 k-points): 6 s on 16 vCPUs (AMD EPYC).", "r²SCAN+rVV10 relaxation (12 atoms, 32 k-points, 6 steps): 7 s on 16 vCPUs (AMD EPYC).", "r²SCAN+rVV10 relaxation, 2 runs (12 atoms, 18 k-points): 13 s (2 steps) and 19 s (7 steps) on 4 vCPUs (AMD EPYC).", "r²SCAN+rVV10 single point with band energies, 2 runs (12 atoms, 36 k-points): 8 s (bands at 87 k-points) and 11 s (bands at 34 k-points) on 16 vCPUs.", "Together these used 14 vCPU-minutes."]}}